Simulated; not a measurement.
{"material": "Au₅Sn with Fe on 4 of 20 Au sites and Bi on 1 of 4 Sn sites", "family": "alloyed compounds of solder joints and wire bonds", "design": {"compound": "Au5Sn", "pad_additive": "Fe", "pad_percent": 20, "solder_additive": "Bi", "solder_percent": 30}, "formula": "Au16Fe4Sn3Bi", "started_from": "a measured structure of the plain compound (Osada et al., Transactions of the Japan Institute of Metals, 1974; Crystallography Open Database 1510571)", "space_group_of_that_start": "R32", "method": "r²SCAN, at 0 K, with the cell and atoms relaxed and without spin–orbit coupling", "check_against_measurements": {"summary": "For plain compounds the change of volume passed its check against diffraction, where differences between two missed by 1.6 percentage points (root mean square, 106 crystals), or 2.1 for those of Fe and Co (19). So did an additive's effect on it in alloys without Fe or Co, missing by 0.8 in 10 series. The heat was compared with calorimetry on 52 crystals, and on 11 additions, whose effects it missed by 3.7 kJ for each mole of atoms, against a bar of 2.5, and the energy above rivals is unchecked.", "properties": {"change of volume": {"bar": "missed, with an error in an additive's effect of 1.01 percentage points in alloys with Fe or Co, the only ones that missed, against a bar of 1 and 1.7 for predicting no change", "least_change_taken_as_resolved": "2.2 percentage points"}, "heat of reaction": {"bar": "missed, with an error in a change of 11 kJ for each mole of atoms, against a bar of 8 and 27 for predicting no change", "least_change_taken_as_resolved": "11.1 kJ/mol of atoms"}}}, "warnings": "The compound is in the lowest of the ordered structures that were tried, which isn't always the one that is known, and it may form only when hot or under pressure. Most measured compounds of Cu, Ni, Fe and Co give out more heat than is calculated, so a positive heat needn't mean that one doesn't form. The rivals are the elements and a list of binary compounds, calculated in the same way, with no solid solutions or ternary compounds. Phonons aren't tested.", "volume_change_on_forming_from_the_solid_elements_percent": -3.14, "heat_of_formation_kJ_per_mole_of_atoms": 7.25, "energy_above_its_rivals_kJ_per_mole_of_atoms": 11.9, "rivals_lowest_mixture_by_shares_of_the_atoms": {"Au": 0.542, "Fe": 0.167, "Bi": 0.042, "AuSn": 0.25}, "largest_move_of_an_atom_on_relaxing_angstrom": 0.35, "largest_strain_of_the_cells_shape_percent": 2.5, "passes_the_test_of_stability": false, "test_of_stability": "On relaxing, no atom moves by over 0.6 Å and the cell's shape strains by at most 12%. The crystal also lies at most 5 kJ for each mole of atoms above its rivals, or, if the compound without additives already lies above its own rivals, at most 5 kJ more than that.", "volume_cubic_angstrom_per_atom": 18.049, "density_g_per_cm3": 15.104, "structure_before_relaxing": {"cell_angstrom": [[7.6025, 0.0, 0.0], [0.7339, 7.567, 0.0], [3.4343, 3.1174, 7.5376]], "symbols": ["Au", "Au", "Au", "Au", "Au", "Bi", "Au", "Fe", "Au", "Au", "Au", "Sn", "Fe", "Au", "Fe", "Au", "Au", "Sn", "Au", "Au", "Au", "Au", "Fe", "Sn"], "fractional_positions": [[0.25395, 0.25395, 0.8307], [0.24605, 0.24605, 0.1693], [0.58685, 0.41315, 0.5], [0.33157, 0.66842, 0.66315], [0.58157, 0.41842, 0.83685], [0.75, 0.75, 0.5], [0.75395, 0.75395, 0.8307], [0.74605, 0.74605, 0.1693], [0.08685, 0.91315, 0.5], [0.83158, 0.16842, 0.66315], [0.08158, 0.91842, 0.83685], [0.25, 0.25, 0.5], [0.50395, 0.00395, 0.3307], [0.49605, 0.99605, 0.6693], [0.83685, 0.16315, -0.0], [0.58157, 0.41842, 0.16315], [0.83158, 0.16843, 0.33685], [0.0, 0.5, -0.0], [0.00395, 0.50395, 0.3307], [0.99605, 0.49605, 0.6693], [0.33685, 0.66315, -0.0], [0.08158, 0.91842, 0.16315], [0.33158, 0.66842, 0.33685], [0.5, 0.0, -0.0]]}, "structure_after_relaxing": {"cell_angstrom": [[7.6477, -0.139, 0.1031], [0.6003, 7.5594, 0.0199], [3.5007, 3.0657, 7.534]], "symbols": ["Au", "Au", "Au", "Au", "Au", "Bi", "Au", "Fe", "Au", "Au", "Au", "Sn", "Fe", "Au", "Fe", "Au", "Au", "Sn", "Au", "Au", "Au", "Au", "Fe", "Sn"], "fractional_positions": [[0.24842, 0.25484, 0.8498], [0.2532, 0.22512, 0.1848], [0.58673, 0.43201, 0.48516], [0.33793, 0.66264, 0.65699], [0.60378, 0.38435, 0.85982], [0.7544, 0.7613, 0.50244], [0.76241, 0.74951, 0.84434], [0.72557, 0.77397, 0.17627], [0.11288, 0.90307, 0.50245], [0.81587, 0.16881, 0.64389], [0.05774, 0.9421, 0.84226], [0.24322, 0.26131, 0.49588], [0.51233, -0.0161, 0.31526], [0.47031, 1.01236, 0.6562], [0.80953, 0.13034, 0.02739], [0.57163, 0.43666, 0.17214], [0.81512, 0.18312, 0.30717], [0.00612, 0.50948, -0.00075], [0.01896, 0.50695, 0.32698], [1.00477, 0.47654, 0.68038], [0.34918, 0.6559, -0.01441], [0.08416, 0.90865, 0.15763], [0.35754, 0.68934, 0.33046], [0.49834, -0.01231, -0.00247]]}, "additives_sites": "One ordered arrangement, the lowest that the learned potential PET-MAD found on relaxing candidates. It also gave the starting volume.", "moments_from_a_parallel_start_bohr_magnetons": [-0.0, 0.01, 0.01, 0.02, 0.01, -0.02, 0.01, 3.09, 0.01, -0.0, 0.02, -0.01, 3.1, -0.0, 3.15, 0.01, 0.02, -0.01, 0.0, -0.0, 0.0, 0.0, 3.1, -0.03], "run_times": ["search of arrangements with the learned potential PET-MAD (24 atoms): 168 s on 16 vCPUs (AMD EPYC).", "r²SCAN relaxation of the cell, 2 runs (24 atoms): 4,759 to 4,955 s each on 16 vCPUs (Intel Xeon).", "r²SCAN relaxation of the cell, 4 runs (24 atoms): 4,998 to 5,609 s each on 60 vCPUs (AMD EPYC, Intel Xeon)."]}